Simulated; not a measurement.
{"material": "amorphous SiO₂/largely crystalline HfO₂ with an oxide layer of 75% Sn and 25% Al", "family": "dipole layers between amorphous silica and largely crystalline hafnia", "design": {"dopant": "Sn", "codopant": "Al", "share": 25}, "added_cations_1e14_per_cm2": {"Al": 1.81, "Sn": 5.44}, "method": "Learned potentials made this structure. NEP89 quenched the two films, and PET-MAD relaxed them, and then, with every mass set to 25 u, melted the middle of the stack at 5000 K, held it at 3200 K for 4.5 ps, cooled it to 1400 K in 9 ps and then to 100 K, and relaxed it. r²SCAN at 500 eV (PAW, Γ point, dipole correction) then relaxed it for up to 12 steps, towards 0.12 eV/Å. Atoms tagged 0 stayed where the potentials put them, and those tagged 2 moved as one body. The undoped stacks' and crystalline oxides' values were calculated beforehand in the DFT code, with the same PAW files. A threshold shift is the vacuum step of a blank, which is the same stack with a layer of HfO₂, less this stack's.", "check_against_measurements": "This method missed its check: for six elements, differences between mean shifts were 0.32 V off, where 0.25 was allowed and predicting no change gives 0.44. That supports a large change's direction, and not its size. The other quantities are unchecked. Measured with Al alone, in other stacks: +40 mV for each 10¹⁴/cm² (Suarez-Segovia et al., IEEE Electron Device Letters), and +0.12 V for 0.56 nm of its oxide (Zheng et al., IEEE Transactions on Electron Devices, 2022). No measured shift was compared for Sn.", "limits": "There is no silicon channel, gate metal or fixed charge, and the layer was put at the interface by hand. The potentials have no explicit long-range electrostatics. PET-MAD's energies favour large dipoles more than r²SCAN's do, so it probably exaggerates differences between layers. The slab's free faces can set its gap. The melt's height is fixed by an assumed volume for each oxide, which the added thickness mostly repeats.", "note": "This is one small glass. Its step scatters from glass to glass by 0.6 to 1.2 V, depending on the layer, so only the mean of many is a prediction. A state's shares are as the DFT code divides it among the atoms, and another division would give other shares.", "zero_of_the_shifts": "The blank only adds HfO₂ to HfO₂, which should shift nothing, yet its vacuum step lies 0.26 ± 0.05 V from that of the stack with no layer, for an unknown cause. So the zero of these shifts is unsure by about that much, and those from the blank were mostly more negative than the measured ones.", "threshold_shift_of_all_cells_V": {"mean": 0.015, "standard_error": 0.067, "cells": 117, "mean_from_the_stack_with_no_layer": 0.282}, "r2SCAN": {"vacuum_step_hafnia_less_silica_eV": -1.969, "slab_gap_eV": 2.925, "highest_filled_state_shares": {"Si": 0.02, "O": 0.96, "Hf": 0.0, "Al": 0.01, "Sn": 0.01}, "lowest_empty_state_shares": {"Si": 0.03, "O": 0.58, "Hf": 0.04, "Al": 0.01, "Sn": 0.35}, "threshold_shift_V": 0.103, "largest_force_left_eV_per_angstrom": 0.096, "dopants": {"Al": {"effective_coordination_number": 3.88, "oxygen_bond_angstrom": 1.766, "share_of_its_oxygens_on_Si": 0.67, "share_of_its_oxygens_on_Hf": 0.0}, "Sn": {"effective_coordination_number": 4.73, "oxygen_bond_angstrom": 2.004, "share_of_its_oxygens_on_Si": 0.38, "share_of_its_oxygens_on_Hf": 0.5}}, "Si_O_Si_bridges": 40, "oxygens_on_one_Si": 16, "O_O_bonds": 0}, "structure_from_the_learned_potentials": {"cell_angstrom": [10.5, 10.5, 29.0], "elements": "Si O O O O Si O Si O O O O O O O O Si O O O O Si Si O Si Si Si Si O O O O O O O O O Si O O O Si Si O O O Si O Si Si Si Si O O Si O O O O O O O Si Si O O Si Si O Si O O O O O O O Hf O O O O O O Hf Hf Hf Hf Hf Hf Hf O O Hf Hf Hf Hf Hf Hf Hf Hf Hf Hf O O O O O Hf O O O Hf O O Hf O O O O O O O O O O O O O Hf O O Hf O O O O O Hf O O O O O O O O O O Al Sn Al Sn Sn Sn O O O O O O O O Sn Sn O O", "tags": "00000110011001011111111110001000100000011011111001110100100101001111111022111212111212111222212111111221221221112122111222122212221122221112211211111111111111111111111", "positions_angstrom": [[9.438, 1.567, 7.311], [3.667, 6.087, 7.47], [10.252, 8.343, 5.691], [7.912, 2.169, 7.464], [0.241, 3.894, 8.592], [4.33, 7.592, 15.322], [4.315, 0.948, 13.942], [0.986, 3.529, 7.219], [6.335, 0.138, 7.225], [6.076, 4.416, 10.138], [8.707, 1.259, 13.183], [3.45, 8.221, 8.994], [4.907, 9.695, 5.334], [10.476, 9.914, 10.511], [9.073, 8.654, 8.19], [1.078, 5.474, 13.308], [0.078, 6.063, 12.177], [6.412, 10.472, 12.594], [10.286, 4.973, 11.041], [6.458, 0.418, 15.414], [3.069, 7.518, 16.337], [6.124, 5.998, 10.367], [9.303, 7.842, 14.032], [0.686, 7.431, 11.516], [9.706, 4.702, 9.537], [6.342, 1.71, 7.581], [2.511, 9.424, 8.404], [1.383, 8.343, 5.894], [9.272, 6.472, 13.097], [2.467, 2.821, 7.341], [5.47, 8.047, 7.274], [5.261, 2.635, 6.765], [6.841, 2.491, 11.679], [9.355, 0.16, 6.53], [1.267, 4.969, 6.545], [10.402, 2.577, 6.455], [9.43, 6.233, 8.931], [3.481, 10.419, 5.745], [10.253, 1.352, 8.705], [2.319, 10.28, 9.77], [4.781, 6.436, 9.661], [2.72, 5.62, 6.224], [4.926, 10.085, 13.201], [0.082, 1.946, 11.247], [6.177, 2.042, 9.166], [10.414, 7.484, 15.194], [2.811, 0.086, 11.308], [7.583, 8.795, 5.945], [6.082, 9.27, 6.41], [7.562, 1.05, 12.089], [2.921, 3.568, 16.336], [8.589, 7.537, 9.293], [2.229, 6.995, 5.46], [3.761, 8.645, 18.546], [9.071, 9.065, 6.601], [2.196, 9.582, 5.175], [1.659, 10.449, 12.469], [1.453, 8.596, 7.5], [3.56, 4.339, 5.557], [7.104, 6.916, 9.436], [3.37, 10.364, 7.386], [8.8, 8.084, 10.784], [4.518, 7.212, 8.283], [3.714, 2.834, 6.244], [9.79, 9.043, 13.021], [9.821, 3.752, 15.542], [10.141, 8.688, 11.463], [6.951, 3.082, 10.15], [4.014, 9.618, 11.932], [9.884, 0.91, 10.239], [8.284, 0.712, 10.618], [3.457, 1.497, 5.314], [0.369, 9.829, 21.798], [3.874, 2.055, 22.006], [7.371, 4.462, 18.257], [2.204, 3.341, 20.193], [6.046, 0.847, 19.748], [7.372, 0.582, 23.387], [3.865, 1.001, 17.882], [7.368, 9.828, 21.8], [3.923, 3.984, 12.959], [5.704, 3.498, 20.165], [2.31, 5.856, 19.511], [5.62, 6.989, 23.818], [7.498, 5.386, 19.909], [3.872, 0.581, 23.386], [10.375, 1.925, 16.568], [7.505, 9.722, 19.538], [2.114, 7.499, 18.262], [2.12, 8.42, 22.283], [9.121, 3.173, 22.302], [9.119, 4.547, 23.772], [2.122, 1.732, 23.822], [9.314, 7.328, 17.983], [5.621, 8.419, 22.282], [0.447, 9.89, 19.669], [2.116, 1.997, 18.59], [7.384, 2.352, 19.063], [7.803, 3.99, 16.36], [3.969, 4.541, 19.722], [4.288, 10.322, 19.635], [7.37, 5.839, 23.397], [3.87, 5.84, 23.396], [7.414, 7.248, 18.875], [9.12, 6.988, 23.818], [5.619, 9.794, 23.75], [1.952, 2.288, 16.471], [2.118, 4.547, 23.771], [5.622, 3.171, 22.303], [6.179, 2.672, 17.299], [0.058, 0.82, 15.022], [3.364, 3.86, 17.872], [0.37, 5.838, 23.396], [5.695, 7.525, 16.335], [3.869, 4.579, 21.817], [0.372, 0.582, 23.386], [8.651, 0.795, 19.508], [6.097, 9.611, 17.896], [9.435, 6.042, 19.654], [0.37, 4.58, 21.816], [5.62, 4.547, 23.771], [7.371, 4.581, 21.816], [1.816, 8.471, 20.146], [0.371, 2.057, 22.007], [9.124, 9.792, 23.751], [2.119, 6.988, 23.816], [6.767, 4.307, 14.699], [3.871, 7.303, 22.001], [0.37, 7.302, 21.999], [9.121, 8.418, 22.283], [8.816, 3.54, 20.167], [8.509, 9.106, 17.424], [2.123, 3.171, 22.302], [9.122, 1.731, 23.824], [7.37, 7.302, 22.0], [7.373, 2.057, 22.008], [8.723, 5.905, 16.58], [0.624, 6.056, 17.618], [0.507, 4.749, 19.579], [5.624, 1.732, 23.825], [2.122, 9.794, 23.751], [2.356, 0.537, 19.946], [9.244, 8.727, 20.107], [3.866, 9.828, 21.798], [8.54, 2.268, 17.248], [8.434, 3.685, 9.737], [0.474, 8.578, 18.059], [4.174, 3.094, 15.457], [5.27, 6.0, 19.414], [2.311, 4.358, 13.702], [0.264, 1.245, 13.121], [3.494, 2.182, 12.952], [5.045, 1.458, 16.27], [7.056, 9.2, 16.081], [0.138, 5.564, 15.691], [5.661, 8.746, 20.225], [2.141, 4.73, 15.483], [4.291, 6.286, 14.371], [6.228, 6.195, 11.979], [0.572, 0.761, 18.126], [4.776, 8.902, 14.389], [1.838, 2.667, 13.495], [7.851, 8.2, 14.597], [5.544, 5.094, 13.442], [5.501, 7.687, 18.396], [0.496, 3.357, 18.244], [3.425, 1.582, 11.35]]}, "structure_after_r2SCAN": {"cell_angstrom": [10.5, 10.5, 29.0], "elements": "Si O O O O Si O Si O O O O O O O O Si O O O O Si Si O Si Si Si Si O O O O O O O O O Si O O O Si Si O O O Si O Si Si Si Si O O Si O O O O O O O Si Si O O Si Si O Si O O O O O O O Hf O O O O O O Hf Hf Hf Hf Hf Hf Hf O O Hf Hf Hf Hf Hf Hf Hf Hf Hf Hf O O O O O Hf O O O Hf O O Hf O O O O O O O O O O O O O Hf O O Hf O O O O O Hf O O O O O O O O O O Al Sn Al Sn Sn Sn O O O O O O O O Sn Sn O O", "tags": "00000110011001011111111110001000100000011011111001110100100101001111111022111212111212111222212111111221221221112122111222122212221122221112211211111111111111111111111", "positions_angstrom": [[9.438, 1.567, 7.311], [3.667, 6.087, 7.47], [10.252, 8.343, 5.691], [7.912, 2.169, 7.464], [0.241, 3.894, 8.592], [4.929, 7.891, 15.22], [4.66, 1.25, 13.717], [0.986, 3.529, 7.219], [6.335, 0.138, 7.225], [6.115, 4.441, 10.014], [8.994, 1.467, 13.154], [3.45, 8.221, 8.994], [4.907, 9.695, 5.334], [10.619, 9.96, 10.345], [9.073, 8.654, 8.19], [1.415, 5.699, 13.124], [0.284, 6.183, 12.062], [6.735, 10.573, 12.553], [10.344, 5.025, 11.048], [6.948, 0.849, 15.163], [3.688, 7.786, 16.252], [6.182, 6.019, 10.297], [9.762, 8.119, 13.941], [0.832, 7.497, 11.269], [9.744, 4.726, 9.545], [6.342, 1.71, 7.581], [2.511, 9.424, 8.404], [1.383, 8.343, 5.894], [9.625, 6.69, 13.119], [2.467, 2.821, 7.341], [5.47, 8.047, 7.274], [5.261, 2.635, 6.765], [6.973, 2.604, 11.691], [9.355, 0.16, 6.53], [1.267, 4.969, 6.545], [10.402, 2.577, 6.455], [9.43, 6.233, 8.931], [3.481, 10.419, 5.745], [10.253, 1.352, 8.705], [2.44, 10.346, 9.734], [4.797, 6.464, 9.682], [2.72, 5.62, 6.224], [5.205, 10.327, 13.064], [0.304, 2.01, 11.152], [6.224, 2.026, 9.186], [10.992, 7.89, 15.008], [3.049, 0.245, 11.187], [7.583, 8.795, 5.945], [6.082, 9.27, 6.41], [7.807, 1.218, 12.107], [3.572, 4.048, 16.105], [8.61, 7.552, 9.284], [2.229, 6.995, 5.46], [4.426, 9.17, 18.327], [9.071, 9.065, 6.601], [2.196, 9.582, 5.175], [1.962, 10.633, 12.4], [1.453, 8.596, 7.5], [3.56, 4.339, 5.557], [7.115, 6.989, 9.379], [3.37, 10.364, 7.386], [8.886, 8.129, 10.761], [4.518, 7.212, 8.283], [3.714, 2.834, 6.244], [10.135, 9.248, 12.826], [10.475, 4.16, 15.353], [10.286, 8.746, 11.285], [6.998, 3.116, 10.12], [4.308, 9.843, 11.793], [10.026, 0.962, 10.227], [8.455, 0.815, 10.647], [3.457, 1.497, 5.314], [1.087, 10.394, 21.588], [4.592, 2.62, 21.796], [8.065, 4.946, 18.064], [2.91, 3.859, 19.982], [6.721, 1.377, 19.565], [8.09, 1.148, 23.176], [4.533, 1.516, 17.7], [8.086, 10.393, 21.589], [4.241, 4.191, 12.777], [6.412, 4.042, 19.964], [2.99, 6.345, 19.327], [6.338, 7.554, 23.607], [8.185, 5.926, 19.682], [4.59, 1.146, 23.175], [11.026, 2.363, 16.382], [8.205, 10.259, 19.345], [2.787, 7.965, 18.098], [2.838, 8.985, 22.072], [9.839, 3.738, 22.092], [9.837, 5.112, 23.561], [2.84, 2.298, 23.612], [9.979, 7.83, 17.703], [6.339, 8.984, 22.072], [1.145, 10.386, 19.466], [2.788, 2.508, 18.392], [8.063, 2.874, 18.899], [8.464, 4.414, 16.164], [4.647, 5.057, 19.505], [4.967, 10.842, 19.432], [8.088, 6.404, 23.186], [4.588, 6.405, 23.186], [8.093, 7.769, 18.628], [9.838, 7.553, 23.607], [6.337, 10.359, 23.539], [2.628, 2.743, 16.254], [2.836, 5.112, 23.561], [6.34, 3.736, 22.093], [6.862, 3.142, 17.125], [0.486, 1.108, 14.942], [4.024, 4.377, 17.63], [1.088, 6.404, 23.185], [6.298, 8.026, 16.205], [4.587, 5.144, 21.607], [1.089, 1.148, 23.175], [9.337, 1.33, 19.326], [6.763, 10.15, 17.723], [10.117, 6.591, 19.399], [1.088, 5.146, 21.605], [6.338, 5.112, 23.56], [8.089, 5.146, 21.606], [2.541, 9.008, 19.955], [1.089, 2.623, 21.796], [9.841, 10.357, 23.54], [2.837, 7.554, 23.605], [7.407, 4.528, 14.501], [4.589, 7.868, 21.79], [1.088, 7.867, 21.788], [9.839, 8.983, 22.072], [9.57, 4.103, 19.961], [9.178, 9.644, 17.207], [2.84, 3.736, 22.092], [9.84, 2.296, 23.614], [8.088, 7.867, 21.789], [8.091, 2.622, 21.798], [9.386, 6.324, 16.363], [1.293, 6.515, 17.408], [1.139, 5.236, 19.364], [6.342, 2.297, 23.614], [2.84, 10.359, 23.54], [3.051, 1.072, 19.758], [9.93, 9.269, 19.92], [4.584, 10.393, 21.587], [9.217, 2.729, 17.093], [8.489, 3.708, 9.756], [1.144, 9.046, 17.878], [4.859, 3.583, 15.247], [5.957, 6.515, 19.216], [2.616, 4.54, 13.456], [0.564, 1.4, 13.021], [3.79, 2.39, 12.689], [5.694, 1.965, 16.117], [7.664, 9.718, 15.924], [0.784, 5.978, 15.504], [6.353, 9.27, 20.023], [2.714, 5.106, 15.195], [4.994, 6.52, 14.395], [6.476, 6.185, 11.879], [1.259, 1.253, 17.946], [5.104, 9.203, 14.267], [2.147, 2.873, 13.29], [8.361, 8.54, 14.56], [5.931, 5.119, 13.42], [6.161, 8.211, 18.226], [1.176, 3.841, 18.037], [3.634, 1.752, 11.118]]}, "run_times": ["melt and quench of 2 cells with the learned potential PET-MAD, 64 runs (167 atoms): 3,048 to 6,376 s each on 4 vCPUs (AMD EPYC, Intel Xeon).", "r²SCAN relaxation, 128 runs (167 atoms): 121 to 1,069 s each on 16 vCPUs (AMD EPYC, Intel Xeon).", "HSE06 single point, 2 runs (167 atoms): 649 to 962 s each on 16 vCPUs (Intel Xeon)."]}